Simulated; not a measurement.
{"material": "amorphous Sn₉Te₇₄S₁₇", "nominal_atomic_percent": {"S": 17.0, "Sn": 9.0, "Te": 74.0}, "how_its_cells_were_made": "A learned potential (a NEP) cooled 6 melts of about 100 atoms (starting temperature 1200 K) at 0.7 K/ps, under 0.3 GPa, and another, PET-MAD, annealed them. VASP, in r²SCAN+rVV10 without spin, then relaxed each glass's atoms and volume at 0 K. The melts were cooled under a load, which was chosen to bring six trial glasses near their measured densities. So fast a quench leaves more disorder than a real glass has, and the composition may really crystallise or unmix.", "cell": "Number 3 of 6. One cell's values scatter about the glass's.", "atoms_in_the_cell": {"S": 17, "Sn": 9, "Te": 74}, "structure": {"method": "A learned potential's quench, last relaxed in r²SCAN+rVV10 by our DFT code.", "cubic_cell_side_angstrom": 15.02, "positions_angstrom": {"S": [[3.34, 13.93, 6.79], [0.33, 0.4, 5.39], [3.98, 10.44, 7.82], [4.43, 12.53, 0.59], [2.83, 4.84, 8.74], [3.09, 1.36, 9.55], [3.34, 2.45, 6.09], [0.58, 14.16, 9.11], [1.62, 6.83, 11.4], [3.19, 14.8, 3.06], [3.93, 9.31, 11.49], [6.99, 12.42, 10.78], [6.19, 3.05, 10.48], [0.16, 2.78, 7.97], [3.75, 12.94, 10.22], [8.15, 0.37, 3.67], [0.83, 10.36, 9.75]], "Sn": [[1.65, 4.42, 6.52], [2.14, 12.14, 8.34], [2.61, 8.16, 9.25], [4.61, 2.97, 8.22], [1.83, 13.54, 4.74], [1.7, 0.83, 7.4], [1.41, 3.19, 10.23], [5.24, 10.78, 9.92], [1.8, 10.53, 11.96]], "Te": [[9.41, 13.76, 13.32], [10.56, 1.03, 1.44], [5.47, 6.64, 9.55], [12.08, 13.7, 10.92], [8.33, 7.07, 3.45], [13.53, 12.96, 8.48], [14.55, 1.43, 11.45], [3.49, 11.09, 4.15], [10.68, 12.56, 2.99], [5.6, 8.93, 0.74], [2.34, 3.6, 2.42], [7.5, 10.85, 2.73], [2.67, 10.95, 1.57], [6.76, 3.88, 4.0], [11.6, 4.28, 8.97], [6.62, 10.86, 14.03], [9.52, 3.78, 5.03], [9.02, 9.7, 13.1], [9.02, 11.4, 10.15], [7.85, 7.29, 12.47], [5.16, 2.65, 0.46], [14.26, 2.76, 13.81], [9.83, 1.01, 5.51], [4.23, 6.78, 14.47], [6.64, 10.26, 5.32], [12.4, 4.38, 6.2], [11.82, 1.33, 7.87], [1.43, 6.89, 14.75], [6.09, 1.26, 4.57], [15.01, 9.62, 13.87], [6.0, 13.17, 2.29], [14.67, 5.74, 10.6], [13.32, 5.26, 12.95], [12.15, 9.05, 10.13], [0.16, 13.78, 14.74], [0.1, 11.6, 6.29], [10.91, 5.82, 2.52], [3.73, 6.84, 5.61], [0.19, 4.4, 3.99], [9.39, 9.97, 6.46], [13.34, 4.4, 1.5], [12.37, 7.2, 6.23], [0.06, 7.15, 7.37], [9.24, 7.08, 6.06], [14.92, 12.65, 2.36], [13.52, 12.02, 13.41], [6.7, 0.84, 7.75], [11.4, 7.75, 0.56], [9.35, 4.07, 0.44], [6.43, 0.65, 10.59], [8.52, 3.85, 9.44], [11.54, 0.52, 13.89], [12.96, 1.81, 2.59], [13.25, 9.37, 1.79], [1.33, 7.81, 2.37], [7.29, 8.79, 9.31], [10.11, 0.44, 9.83], [3.6, 1.7, 13.47], [6.28, 5.21, 7.25], [12.21, 10.12, 7.53], [7.65, 6.26, 0.07], [7.5, 2.72, 13.67], [10.05, 2.74, 11.65], [1.47, 0.99, 1.96], [2.57, 13.17, 12.37], [11.46, 10.09, 3.93], [9.23, 12.95, 7.56], [6.57, 13.07, 6.79], [1.61, 8.81, 5.68], [3.93, 6.64, 2.8], [12.89, 13.88, 4.0], [7.46, 0.06, 14.77], [10.53, 6.88, 9.72], [3.02, 4.23, 12.4]]}}, "density": {"method": "The volume that VASP's r²SCAN+rVV10 gave after the learned potential's quench.", "known_error": "It was about 4% under the measured density in 32 chalcogenide glasses and films.", "g_per_cm3": 5.42}, "thermal_conductivity": {"method": "Calculated by the harmonic theory of Allen and Feldman, in r²SCAN+rVV10 without spin, by our plane-wave PAW DFT code. That relaxed the cell's atoms again at its volume, to 0.003 eV/Å, and found its force constants by perturbation theory, at 300 eV and Γ. They were interpolated to 4×4×4 wavevectors, with the long-ranged forces of the Born charges. A mode's diffusivity sums its couplings to the others by the heat flux, and we gave that sum's delta function a Gaussian's standard deviation of 0.29 meV, which is four spacings of the lower half of the modes. The modes have Bose–Einstein statistics, and the structure is frozen at every temperature. Anharmonicity, the long free paths of sound waves, any electrons' heat and a film's interfaces are left out.", "known_error": "It usually reads low, and it failed its check on changes. For about 35 chalcogenide glasses and films at room temperature, it gave a median of about 0.75 of the measured value, and 0.6 to 1.15 for eight in ten. Most bulk selenides read about 0.7, as did Ge₂Sb₂Te₅, the best-measured film, while one laboratory's films and two Te-rich glasses mostly read high. It followed the changes among bulk Ge–Ga–Se glasses, but among like tellurides it did worse than assuming none. Other temperatures are unchecked, and many such glasses soften or crystallise below 600 K.", "at_300_k_w_per_m_k": 0.143, "along_x_y_and_z_at_300_k_w_per_m_k": [0.138, 0.166, 0.126], "by_temperature_w_per_m_k": {"100 K": 0.134, "150 K": 0.14, "200 K": 0.142, "250 K": 0.143, "300 K": 0.143, "400 K": 0.144, "500 K": 0.144, "600 K": 0.144}}, "dielectric_response": {"method": "Perturbation theory in r²SCAN+rVV10 by our DFT code, on one shifted k-point, with the ions' part from the harmonic modes at Γ. One soft mode can dominate that part in a cell.", "known_error": "These weren't checked against measurements, and defect levels in a quenched cell's gap can inflate them. In 99 chalcogenide cells the electronic constant was a median 6% above that of a method in VASP, and the static one 9%. In this cell, the program warned that the k-points may be too few for this response.", "electronic_dielectric_constant": 22.0, "static_dielectric_constant": 47.0, "mean_born_charges_e": {"S": -2.43, "Sn": 4.19, "Te": 0.05}}, "run_times": ["r²SCAN+rVV10 relaxation, perturbation theory with a field and Allen–Feldman sums in our DFT code (100 atoms): 2,968 s on 16 vCPUs (AMD EPYC)."]}